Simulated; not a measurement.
{"formula": "Hf2Rh2Al", "space_group": "Immm", "property": "relaxed structure and formation energy", "method": {"name": "r²SCAN", "program": "dft", "known_error": "On alloys and other crystals with few anions or none in our tests, it missed measured formation enthalpies by 0.05 eV per atom and volumes by 1.5% on average. Its competing phases and elements may have used any of our builds. Put on one zero, their energies agreed within 0.13 meV per atom in nine of ten, but about one magnetic run in fifty ended in another state."}, "notes": ["A learned potential took the relaxation's first steps, and DFT finished it. No distortion of lower symmetry was looked for, except any that an order of spins or orbitals brings, so the crystal may be unstable against one.", "The values with spin–orbit coupling rest on a further run, with no atom moved. All the others leave it out.", "The hull is built from a list of measured and predicted phases of these elements, in the same method. Most of those were relaxed by a learned potential and then loosely by DFT, which in a few left the potential's cell as it was.", "In our tests the cohesive energies of 22 transition metals missed by 0.4 eV per atom on average, and a compound carries its elements' errors in proportion.", "The states at the Fermi level are averaged over about 0.1 eV.", "The formation energy is relative to hcp Hf, fcc Rh and fcc Al.", "Our list of phases has no other structure of this formula, so none was compared."], "structure": {"cell": {"a": 4.143, "b": 5.509, "c": 7.642}, "sites": [["Hf", "4i", 0, 0, 0.3005], ["Rh", "4g", 0, 0.2614, 0], ["Al", "2b", 0, 0.5, 0.5]], "relaxed_in": "r²SCAN", "before_relaxation": {"source": "a calculated one from the Alexandria database", "space_group": "Immm", "cell": {"a": 4.151, "b": 5.54, "c": 7.704}, "sites": [["Hf", "4i", 0, 0, 0.2999], ["Rh", "4g", 0, 0.2614, 0], ["Al", "2b", 0, 0.5, 0.5]]}}, "values": {"formation_energy_eV_per_atom": -0.847, "energy_above_hull_meV_per_atom": 79, "cohesive_energy_eV_per_atom": 6.29, "band_gap_eV": 0.0, "states_at_fermi_level_per_eV_per_atom": 0.69, "unenhanced_sommerfeld_coefficient_mJ_per_K2_per_mol_of_atoms": 1.63, "density_g_per_cm3": 11.23, "volume_Å3_per_atom": 17.44, "magnetic_order": "none", "formation_energy_with_spin_orbit_eV_per_atom": -0.849, "band_gap_with_spin_orbit_eV": 0.0, "states_at_fermi_level_with_spin_orbit_per_eV_per_atom": 0.68, "dimensions_of_bonding": 3, "is_polar": false, "nearest_neighbours_Å": {"Rh–Al": 2.52, "Hf–Rh": 2.71}, "neighbours": {"Hf": "6 Rh (2 at 2.71 and 4 at 2.89 Å), 5 Hf (1 at 3.05 and 4 at 3.53 Å) and 4 Al (2 at 3.09 and 2 at 3.15 Å)", "Rh": "2 Al at 2.52 Å, 2 Rh at 2.63 and 2.88 Å and 6 Hf (2 at 2.71 and 4 at 2.89 Å)", "Al": "4 Rh at 2.52 Å and 8 Hf (4 at 3.09 and 4 at 3.15 Å) [distorted icosahedron]"}, "lowest_mixture_of_other_formulas": [{"formula": "HfRhAl", "space_group": "Pnma", "share_of_atoms": 0.6, "formation_energy_eV_per_atom": -0.913, "structure_is_from": "our own calculations"}, {"formula": "HfRh", "space_group": "Cmcm", "share_of_atoms": 0.4, "formation_energy_eV_per_atom": -0.946, "structure_is_by_analogy": true}], "energy_above_that_mixture_meV_per_atom": 79}, "notes_on_the_results": {"notes": ["No lower state came from starting with parallel or opposed spins."]}, "run_times": {"relaxation_and_ground_state": ["The learned potential PET-MAD, first guess at the structure, which DFT may not use (5 atoms): 16 s on 4 vCPUs (AMD EPYC).", "r²SCAN single point, 10 runs: from 8 s (5 atoms, 500 k-points, spin-polarised, light settings) to 35 s (10 atoms, 250 k-points, spin-polarised, light settings) on 4 vCPUs (AMD EPYC), summing to 3.0 min.", "r²SCAN single point, 2 runs (10 atoms, 250 k-points, spin-polarised, light settings): 11 to 13 s each on 16 vCPUs (AMD EPYC).", "r²SCAN relaxation (5 atoms, 576 k-points, 7 steps): 14 s on 4 vCPUs (AMD EPYC).", "r²SCAN single point with band energies (5 atoms, 576 k-points, bands at 398 k-points): 12 s on 4 vCPUs (AMD EPYC).", "r²SCAN single point with density of states (5 atoms, 7×7×7 k-mesh, 14×14×14 k-mesh for the density of states): 12 s on 4 vCPUs (AMD EPYC).", "r²SCAN+SOC single point with density of states (5 atoms, 7×7×7 k-mesh, 14×14×14 k-mesh for the density of states): 20 s on 16 vCPUs (AMD EPYC).", "Together these used 27 vCPU-minutes."]}}